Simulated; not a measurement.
{"formula": "Ba2YBiO6", "space_group": "Fm-3m", "property": "surface energy and band edges", "of": {"face": "(1 1 1)", "terminations": ["Bi, with BaO3 at 1.21 Å beneath it as cut", "BaO3, with Y at 1.27 Å beneath it as cut"]}, "method": {"name": "r²SCAN on a slab", "program": "dft"}, "notes": ["The cut breaks 18.7 Ba–O (3.04 Å) and 9.4 Bi–O (2.09 Å) bonds per nm², for the two new faces together.", "The slab's two sides differ, so its energy and stress are their means, and any pair of numbers is in the order of the terminations.", "The slab is bare and stoichiometric. A learned potential (PET-OMat) chose its cut.", "The values leave out spin–orbit coupling.", "The remaining notes are on the crystal's structure and ground state.", "A real form can lie above another if it is made at high pressure or temperature. DFT can also misrank two forms, as r²SCAN puts rutile above anatase, and hcp Co above bcc.", "The gap in r²SCAN is typically 20 to 30% too narrow, by our tests."], "caution": "Some of these results are doubtful; see the notes after them.", "structure": {"cell": {"a": 8.604}, "sites": [["Ba", "8c", 0.25, 0.25, 0.25], ["Y", "4a", 0, 0, 0], ["Bi", "4b", 0.5, 0.5, 0.5], ["O", "24e", 0.2571, 0, 0]], "relaxed_in": "r²SCAN", "starting_structure": "a measured one from the Crystallography Open Database", "slab": {"atoms": 50, "thickness_A": 24.8, "surface_cell": {"a": 6.08, "b": 6.08, "gamma": 120.0}}}, "values": {"mean_surface_energy_J_per_m2": null, "ionisation_energy_eV": null, "electron_affinity_eV": null}, "ground_state": {"method": "r²SCAN", "program": "dft", "energy_above_hull_meV_per_atom": 7, "magnetic_order": "none"}, "notes_on_the_results": {"notes": ["As cut, the slab has an electric field inside, from a polar cut or from charge that passes between its sides, and it wasn't relaxed. Another termination of this face needn't have one. Such a field tilts a slab's levels, and makes its energy depend on its thickness. So its figures are unreliable, and none is given as a value.", "The remaining notes are on the crystal's structure and ground state.", "The crystal lies 7 meV per atom above another structure of this formula, one built by analogy with a form of Ba₂TbBiO₆, in space group C2/m."], "on_the_method": {"known_error": "None applies, since it gives no value."}}, "run_times": {"this_property": ["The learned potential PET-OMat, first guess at the structure, which DFT may not use (10 atoms): 9 s on 4 vCPUs (AMD EPYC).", "The learned potential PET-OMat, screening and relaxations of candidate slabs, 3 runs (at most 128 atoms): from 84 s (1 face) to 4.2 min (8 faces) on 16 vCPUs (Intel Xeon), summing to 8.0 min.", "r²SCAN single point, 12 runs: from 17 s (40 atoms, 12 k-points, cell with vacuum) to 3.2 min (100 atoms, 54 k-points, cell with vacuum) on 16 vCPUs (AMD EPYC), summing to 9.7 min.", "r²SCAN single point, 9 runs: from 8 s (10 atoms, 80 k-points) to 57 s (10 atoms, 1,134 k-points) on 4 vCPUs (AMD EPYC), summing to 3.4 min.", "r²SCAN relaxation in a fixed cell, 9 runs (cell with vacuum): from 17 s (30 atoms, 9 k-points, 7 steps) to 5.4 min (100 atoms, 24 k-points, 8 steps) on 16 vCPUs (AMD EPYC), summing to 11 min.", "r²SCAN single point with band energies, 3 runs (cell with vacuum): from 41 s (50 atoms, 25 k-points, bands at 10 k-points) to 96 s (100 atoms, 8 k-points, bands at 14 k-points) on 16 vCPUs (AMD EPYC), summing to 3.1 min.", "r²SCAN single point with band energies (10 atoms, 4×4×4 k-mesh, bands at 1 k-point): 6 s on 4 vCPUs (AMD EPYC).", "HSE06 single point (10 atoms, 4×4×4 k-mesh): 13 s on 16 vCPUs (AMD EPYC).", "HSE06 single point, 3 runs (cell with vacuum): from 3.5 min (30 atoms, 9 k-points) to 4.1 h (60 atoms, 8 k-points) on 16 vCPUs (AMD EPYC), summing to 4.3 h.", "Together these used 78 vCPU-hours.", "These runs were for 5 cuts of its faces together."]}}